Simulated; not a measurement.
{"formula": "TiCuSn", "space_group": "P6_3mc", "property": "surface energy and work function", "of": {"face": "(1 0 -1 2)", "terminations": ["Cu, with Sn at 0.27 Å and 2 Ti at 0.63 Å beneath it as cut", "Sn, with Cu at 0.27 Å and 2 Ti at 0.43 Å beneath it as cut"]}, "method": {"name": "r²SCAN on a slab", "program": "dft", "known_error": "In our r²SCAN tests on four faces of Fe and Ni, work functions were 0.25 to 1.0 eV too low, and Fe's mean surface energy matched measurement; other magnets' are untested."}, "notes": ["Those differ slightly, which adds to the error of any difference between the runs, and can by itself fail a check.", "The slab was started in the crystal's magnetic order, and no other was tried at the face.", "The surface stress is rough: in our test on one face of a metal, it went from 0.8 to 1.9 N/m with the mesh and the thickness.", "The moments are sizes, for each element's outermost atoms, however deep those lie. Each is within a sphere whose radius is about 0.4 of its atom's shortest bond, so a change in that bond at the face changes the value by that alone.", "The cut breaks 14.1 Ti–Cu (2.80 to 3.11 Å), 14.1 Ti–Sn (2.93 to 2.97 Å), 9.4 Cu–Sn (2.54 to 2.71 Å) and 4.7 Ti–Ti (3.05 Å) bonds per nm², for the two new faces together.", "The slab's two sides differ, so its energy and stress are their means, and any pair of numbers is in the order of the terminations.", "The slab is bare and stoichiometric. A learned potential (PET-OMat) chose its cut and starting positions, from which r²SCAN relaxed it, with its middle held. A reconstruction may have been missed, and no other thickness was tried.", "The values leave out spin–orbit coupling."], "caution": "The crystal's structure or ground state is in some doubt; see the notes after the results.", "values": {"mean_surface_energy_J_per_m2": 1.31, "work_function_eV": [4.21, 4.24], "mean_tensile_surface_stress_averaged_over_directions_N_per_m": 1.6, "outer_atoms_move_out_from_slab_middle_A": [{"Cu": -0.55}, {"Sn": 0.05}], "moment_within_spheres_of_topmost_atoms_μB": [{"Ti": 0.79}, {"Ti": {"least": 0.47, "greatest": 1.12}}], "their_moment_within_spheres_in_the_crystal_μB": [{"Ti": 0.41}, {"Ti": 0.41}]}, "structure": {"cell": {"a": 4.367, "c": 6.098}, "sites": [["Ti", "2a", 0, 0, 0], ["Cu", "2b", "1/3", "2/3", 0.2008], ["Sn", "2b", "1/3", "2/3", 0.7568]], "relaxed_in": "r²SCAN", "starting_structure": "a calculated one from the Materials Project", "slab": {"atoms": 36, "thickness_A": 14.2, "surface_cell": {"a": 4.37, "b": 9.72, "gamma": 90.0}}}, "ground_state": {"method": "r²SCAN", "program": "dft", "energy_above_hull_meV_per_atom": 8, "magnetic_order": "antiferromagnetic", "kind_of_order_is_decided_in_this_method": false}, "notes_on_the_results": {"notes": ["The remaining notes are on the crystal's structure and ground state.", "The magnetic order is undecided, since the lowest states are too close to rank with confidence. Only some starts reach its moments, and DFT often gives such a metal moments that the real one lacks, so this one's may not be real."]}, "run_times": {"this_property": ["The learned potential PET-OMat, first guess at the structure, which DFT may not use (12 atoms): 14 s on 4 vCPUs (AMD EPYC).", "The learned potential PET-OMat, screening and relaxations of candidate slabs, 3 runs (at most 96 atoms): from 47 s (1 face) to 3.2 min (13 faces) on 16 vCPUs, summing to 5.5 min.", "r²SCAN relaxation in a fixed cell, 3 runs (spin-polarised, cell with vacuum): from 2.2 min (24 atoms, 45 k-points, 4 steps) to 4.2 min (36 atoms, 36 k-points, 5 steps) on 16 vCPUs (AMD EPYC), summing to 8.9 min.", "r²SCAN single point, 4 runs (spin-polarised): from 73 s (12 atoms, 1,144 k-points) to 5.6 min (36 atoms, 78 k-points, cell with vacuum) on 16 vCPUs (AMD EPYC), summing to 11 min.", "r²SCAN relaxation in a fixed cell, 2 runs (spin-polarised, cell with vacuum): 2.0 h (48 atoms, 30 k-points, 6 steps) and 7.2 h (72 atoms, 18 k-points, 5 steps) on 16 vCPUs (AMD EPYC).", "r²SCAN single point, 4 runs (spin-polarised): from 96 s (24 atoms, 567 k-points) to 9.1 min (72 atoms, 39 k-points, cell with vacuum) on 16 vCPUs (AMD EPYC), summing to 18 min.", "r²SCAN single point (24 atoms, 104 k-points, spin-polarised, cell with vacuum): 7.2 min on 16 vCPUs (AMD EPYC).", "Together these used 160 vCPU-hours.", "These runs were for 5 cuts of its faces together."]}}